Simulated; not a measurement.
{"material": "amorphous Si₅₄B₄₀Li₆ oxide", "family": "silicate glasses and oxynitrides", "design": {"base": "Si", "second": "Li", "second_percent": 6, "third": "B", "third_percent": 40, "fourth": null, "fourth_percent": 0, "nitrogen": 0}, "nominal_atomic_percent": {"B": 14.76, "Li": 2.21, "O": 63.1, "Si": 19.93}, "method": "One cell of this glass, which learned potentials quenched from the melt and DFT then relaxed. One cell's values scatter about the glass's. Springs kept the hot anions from pairing. So fast a quench leaves more disorder than a real glass has, and the composition may really crystallise or unmix. VASP then calculated the cells in r²SCAN+rVV10 at one k-point, without spin. A cell counts as relaxed if no force is over 0.15 eV/Å. A learned potential proposes how the ions follow a strain or a field, and directions in which it slides are pinned. That can leave one cell's modulus a fifth too high. The moduli are Voigt's averages, an upper bound. Neighbours are counted within 1.32 times the cation's usual distance to its three nearest anions, and their means are over the cations. The mean bond length averages each kind of bond's median. The formation energy is from the elements' crystals and molecules, whose runs had their own cutoff and k-meshes, with no correction. The electrons' responses are plain r²SCAN's. The spectrum is of independent electrons on a finer mesh, with the empty bands raised by HSE06's shift. Tauc's line is fitted where α is 30,000 to 200,000 per cm, and no gap is given where it ends well below the cells' lowest transitions. The index is at 633 nm, from ε∞ in a finite field, with that spectrum's dispersion.", "check_against_measurements": {"summary": "Against measurements on dense films and bulk glasses of oxides and oxynitrides, this method's mean error, and its root-mean-square error in a change, were: density 1% low and 5% (45 cases); Young's modulus 18% low and 21% (29 cases); index 1% high and 3% (34 cases); dielectric constant κ 3% low and 37% (76 cases); Tauc gap 13% low and 23% (31 cases, and 1 with no value). Over amorphous materials of all sorts, they were 1% high and 2% for 50 bond lengths, and 1% high and 13% for 53 coordination numbers. No formation energy or thermal conductivity was compared.", "properties": {"density": {"bar": "met", "least_change_taken_as_resolved": "12%"}, "Young's modulus": {"bar": "missed, with an error in a change of 21% (23% among films), against a bar of 11% and 64% for predicting no change", "least_change_taken_as_resolved": "26%"}, "refractive index": {"bar": "missed, with an error in a change of 4.1% among films, against a bar of 3.5% and 19% for predicting no change", "least_change_taken_as_resolved": "7%"}, "dielectric constant κ": {"bar": "missed, with an error in a change of 37% (45% among films), against a bar of 15% and 90% for predicting no change", "least_change_taken_as_resolved": "57%"}, "Tauc gap": {"bar": "missed, with an error in a change of 23%, against a bar of 9% and 39% for predicting no change", "least_change_taken_as_resolved": "26%"}, "mean bond length": {"bar": "missed, with an error in a change of 2.7% among films, against a bar of 2% and 22% for predicting no change", "least_change_taken_as_resolved": "4%"}, "mean coordination number": {"bar": "missed, with an error in a change of 13% (15% among films), against a bar of 10% and 69% for predicting no change", "least_change_taken_as_resolved": "17%"}}}, "atoms_in_the_cell": {"B": 14, "Li": 2, "O": 62, "Si": 20}, "density_g_per_cm3": 2.194, "youngs_modulus_gpa": 50.896, "mean_coordination": 3.639, "mean_bond_length_angstrom": 1.561, "formation_energy_ev_per_atom": -2.801, "bulk_modulus_gpa": 34.947, "shear_modulus_gpa": 20.241, "failures": [], "structure_from_the_learned_potential": {"cubic_cell_side_angstrom": 10.906, "positions_angstrom": {"B": [[7.142, 0.224, 7.964], [8.643, 1.123, 3.134], [2.918, 9.187, 7.697], [6.634, 7.102, 6.834], [6.467, 4.806, 6.918], [4.346, 7.001, 7.898], [9.023, 2.611, 10.762], [1.886, 7.86, 0.834], [7.93, 9.591, 9.895], [9.665, 5.059, 10.177], [7.225, 1.387, 0.977], [2.418, 10.335, 3.98], [0.28, 4.296, 8.2], [4.59, 5.708, 3.031]], "Li": [[3.304, 7.358, 10.057], [0.159, 7.022, 9.487]], "O": [[3.735, 10.224, 7.322], [1.046, 8.375, 1.79], [6.419, 1.393, 7.898], [6.672, 5.89, 6.135], [9.619, 6.795, 3.851], [6.708, 4.929, 8.273], [5.16, 3.941, 10.144], [10.102, 6.543, 6.409], [7.802, 7.763, 7.082], [6.053, 3.632, 6.383], [7.725, 2.239, 0.049], [6.782, 5.856, 10.713], [9.516, 8.871, 5.418], [0.366, 10.448, 9.607], [6.367, 1.268, 5.272], [10.502, 0.368, 7.271], [5.686, 6.503, 3.036], [1.255, 4.994, 7.567], [2.181, 3.921, 3.008], [2.764, 3.885, 0.266], [1.921, 1.324, 7.314], [4.208, 1.811, 6.528], [3.751, 5.951, 7.091], [8.475, 0.223, 4.172], [10.053, 8.706, 8.012], [7.733, 7.44, 1.576], [5.936, 1.007, 0.919], [3.335, 8.026, 8.23], [3.853, 1.707, 10.199], [9.732, 9.213, 2.814], [9.387, 2.264, 3.36], [3.771, 2.116, 1.887], [2.752, 0.196, 5.042], [3.378, 9.602, 3.337], [8.685, 2.16, 5.911], [7.591, 8.279, 9.998], [3.767, 10.531, 0.911], [7.835, 10.694, 6.849], [0.101, 10.832, 1.257], [5.498, 7.614, 7.316], [3.589, 5.914, 3.942], [1.11, 10.317, 3.594], [4.68, 6.397, 9.237], [9.252, 3.955, 10.806], [10.868, 2.985, 7.977], [3.285, 7.993, 1.117], [3.209, 3.664, 8.432], [8.94, 10.096, 10.671], [1.533, 7.292, 10.618], [7.431, 8.332, 3.894], [9.704, 4.391, 4.904], [10.501, 5.085, 9.099], [7.198, 10.437, 9.119], [1.557, 9.376, 7.504], [5.563, 8.917, 2.051], [10.01, 1.7, 10.548], [8.031, 0.871, 1.964], [4.507, 4.684, 2.118], [2.748, 4.067, 5.676], [1.026, 5.742, 4.584], [9.328, 6.339, 10.589], [0.27, 2.25, 5.445]], "Si": [[7.872, 7.0, 0.045], [0.185, 9.979, 8.071], [3.991, 9.249, 1.882], [5.768, 2.066, 6.552], [5.811, 5.296, 9.572], [0.415, 1.755, 6.989], [3.268, 3.66, 1.819], [9.76, 2.796, 4.866], [10.27, 0.107, 10.749], [7.881, 0.776, 5.561], [0.295, 9.661, 2.356], [3.149, 0.622, 6.534], [4.344, 1.117, 0.732], [2.374, 4.892, 4.319], [9.345, 7.955, 6.741], [10.363, 5.863, 4.941], [3.695, 3.308, 9.929], [6.559, 7.785, 2.642], [2.81, 4.673, 7.198], [9.056, 8.323, 3.957]]}}, "structure_relaxed_by_dft": {"cubic_cell_side_angstrom": 10.916, "positions_angstrom": {"B": [[7.139, 0.223, 7.967], [8.646, 1.13, 3.136], [2.926, 9.197, 7.706], [6.649, 7.111, 6.846], [6.472, 4.81, 6.922], [4.354, 7.007, 7.912], [9.047, 2.613, 10.759], [1.87, 7.872, 0.817], [7.937, 9.611, 9.908], [9.67, 5.07, 10.178], [7.233, 1.389, 0.959], [2.411, 10.332, 3.988], [0.275, 4.309, 8.196], [4.6, 5.702, 3.039]], "Li": [[3.31, 7.376, 10.068], [0.121, 7.049, 9.482]], "O": [[3.739, 10.241, 7.337], [1.026, 8.389, 1.77], [6.409, 1.39, 7.894], [6.694, 5.898, 6.144], [9.628, 6.802, 3.867], [6.699, 4.931, 8.281], [5.158, 3.942, 10.164], [10.123, 6.556, 6.422], [7.823, 7.763, 7.106], [6.047, 3.639, 6.388], [7.75, 2.223, 0.022], [6.798, 5.858, 10.717], [9.528, 8.883, 5.429], [0.378, 10.456, 9.622], [6.378, 1.278, 5.267], [10.514, 0.37, 7.287], [5.701, 6.495, 3.048], [1.262, 4.999, 7.573], [2.185, 3.921, 3.014], [2.758, 3.88, 0.269], [1.925, 1.329, 7.324], [4.207, 1.815, 6.514], [3.763, 5.951, 7.102], [8.484, 0.221, 4.173], [10.068, 8.715, 8.028], [7.737, 7.44, 1.587], [5.942, 1.01, 0.89], [3.341, 8.034, 8.238], [3.847, 1.704, 10.202], [9.732, 9.218, 2.82], [9.396, 2.268, 3.369], [3.785, 2.115, 1.883], [2.746, 0.175, 5.057], [3.372, 9.609, 3.329], [8.7, 2.158, 5.918], [7.606, 8.294, 10.024], [3.775, 10.538, 0.912], [7.838, 10.704, 6.85], [0.094, 10.848, 1.27], [5.511, 7.618, 7.331], [3.599, 5.91, 3.954], [1.099, 10.306, 3.608], [4.684, 6.399, 9.255], [9.268, 3.962, 10.807], [10.875, 2.996, 7.971], [3.273, 8.004, 1.11], [3.213, 3.665, 8.442], [8.953, 10.126, 10.673], [1.521, 7.302, 10.606], [7.435, 8.332, 3.91], [9.728, 4.395, 4.929], [10.489, 5.103, 9.083], [7.205, 10.445, 9.122], [1.562, 9.392, 7.515], [5.56, 8.903, 2.055], [10.047, 1.71, 10.559], [8.024, 0.891, 1.968], [4.505, 4.688, 2.113], [2.755, 4.066, 5.684], [1.034, 5.75, 4.594], [9.337, 6.354, 10.6], [0.276, 2.241, 5.446]], "Si": [[7.879, 7.009, 0.053], [0.192, 9.99, 8.085], [3.991, 9.254, 1.88], [5.766, 2.073, 6.546], [5.814, 5.294, 9.588], [0.418, 1.757, 6.996], [3.269, 3.657, 1.822], [9.775, 2.799, 4.873], [10.293, 0.114, 10.761], [7.89, 0.776, 5.562], [0.285, 9.67, 2.362], [3.151, 0.624, 6.537], [4.351, 1.114, 0.723], [2.38, 4.892, 4.328], [9.361, 7.967, 6.754], [10.38, 5.871, 4.955], [3.691, 3.307, 9.94], [6.563, 7.783, 2.657], [2.819, 4.675, 7.206], [9.06, 8.331, 3.969]]}}, "run_times": ["melt and quench on the learned potential PET-MAD-S 1.6 (with VASP's single points, to correct its pressure), 6 runs (98 to 103 atoms): 3,128 to 3,528 s each on 4 vCPUs (Intel Xeon).", "r²SCAN+rVV10 relaxation in VASP, 6 runs (98 to 103 atoms): 296 to 1,274 s each on 16 vCPUs (AMD EPYC).", "r²SCAN response to a field in VASP, 4 runs (98 to 103 atoms): 672 to 1,428 s each on 16 vCPUs (AMD EPYC, Intel Xeon).", "r²SCAN+rVV10 force constants in VASP, 4 runs (98 to 103 atoms): 378 to 733 s each on 16 vCPUs (AMD EPYC, Intel Xeon).", "r²SCAN+rVV10 elastic constants in VASP, 6 runs (98 to 103 atoms): 547 to 919 s each on 16 vCPUs (AMD EPYC, Intel Xeon).", "HSE06 levels in VASP, 4 runs (98 to 103 atoms): 115 to 235 s each on 16 vCPUs (AMD EPYC, Intel Xeon).", "r²SCAN optical spectrum in VASP, 4 runs (98 to 103 atoms): 503 to 720 s each on 16 vCPUs (AMD EPYC, Intel Xeon).", "r²SCAN response to a field in VASP (again, by damped steps, as the Born charges had missed their sum rule), 3 runs (98 to 103 atoms): 1,131 to 2,804 s each on 16 vCPUs (AMD EPYC)."]}